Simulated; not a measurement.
{"material": "amorphous Al₀.₈Ge₀.₂O₁.₆ on GaN", "family": "amorphous insulators on GaN and silicon carbide", "design": {"channel": "GaN", "host": "Al", "guest": "Ge", "share": 0.2, "nitrogen": 0}, "what": "one cell of amorphous Al₀.₈Ge₀.₂O₁.₆", "formula": "Al36Ge9O72", "method": "Quenched from the melt with the learned potential PET-MAD, which also gave the vibrations, and relaxed with its cell in r²SCAN (our DFT code). The gap with vibrations is from one snapshot, so its difference from the gap at rest is noisy. A gap is at Γ. It passes over one filled level for every 20 anions, and up to as many empty ones that are spread over fewer than ten atoms. Our DFT code is version 0.2.0, and VASP is version 6.6.1, in our patched build r10. PET-MAD gives forces in two ways, as the gradient of its energy and by a quicker direct prediction, which needn't agree with it. This cell was quenched with the gradient, and the glasses in the method's own check against measurements with the direct forces. The optical permittivity is from r²SCAN in VASP.", "check_against_measurements": {"summary": "Barriers for holes were compared with 18 photoemission values from three groups, mostly of simple oxides on GaN. A change of insulator within one group's values was 0.63 eV off, against 1.03 eV for predicting no change, but among the metal oxides alone it was hardly better than predicting no change. Barriers for electrons failed the same check (1.6 eV off, no better than no change), and oxynitrides, the interface's own dipole and the other properties are unchecked.", "properties": {"barrier for holes": {"bar": "missed, with an error in a change of 0.63 eV, where 0.5 was allowed and predicting no change gives 1.03", "least_change_taken_as_resolved": "0.65 eV"}}, "failed": {"barrier for electrons": "an error in a change of 1.63 eV, against a bar of 0.50 and 1.60 for predicting no change"}}, "known_limit": "Against 12 measured cases on GaN and SiC, ten of this method's conduction edges were within about 0.8 eV, as often high as low. MgO's was about 3 eV too low, and that of an oxide of Al and Ti 1.5 eV too high. So a change in the barrier for electrons between insulators was no better than predicting none.", "caveats": ["By our own rule, a cell is partly crystallised if its cations' strongest Bragg peak is over half a perfect crystal's. Glassy ones have 0.15 to 0.4 of it, and some lie between.", "The hybrid's gaps of these glasses can miss those of real films by about 2 eV either way. Silica's is 9.9 eV against a measured 8.9 (Afanas'ev and Stesmans, 2000), and MgO's barriers on GaN are 2.3 eV for holes and 0.1 for electrons, against a measured 1.2 and 2.8 (Supardan and colleagues, 2019)."], "quench_ps": 14.4, "partly_crystallised": false, "density_g_cm3": 3.491, "optical_permittivity_zz": 2.839, "gap_ev": {"r2scan": 3.77, "hse06": 4.922, "dielectric_dependent_pbe0": 6.733, "dielectric_dependent_pbe0_with_vibrations": 5.901}, "cations": {"Al": {"anions_around": 4.75, "median_bond_angstrom": 1.823}, "Ge": {"anions_around": 4.333, "median_bond_angstrom": 1.768}}, "largest_force_left_ev_angstrom": 0.028, "structure_from_learned_potential": {"lattice_angstrom": [[10.971, 0.0, 0.0], [0.0, 10.971, 0.0], [0.0, 0.0, 10.971]], "sites_fractional": [["O", 0.3133, 0.951, 0.3576], ["O", 0.2396, 0.7966, 0.82], ["O", 0.4877, 0.4102, 0.346], ["O", 0.4518, 0.7413, 0.4044], ["Al", 0.3651, 0.1904, 0.6141], ["O", 0.2877, 0.8081, 0.5932], ["O", 0.5248, 0.8841, 0.5585], ["Al", 0.1444, 0.5199, 0.4125], ["Al", 0.6398, 0.3338, 0.1239], ["Al", 0.6376, 0.4484, 0.8717], ["O", 0.8179, 0.9101, 0.009], ["Al", 0.9661, 0.9001, 0.0727], ["Al", 0.3454, 0.9249, 0.1896], ["O", 0.6065, 0.6401, 0.8962], ["Al", 0.7084, 0.0305, 0.421], ["O", 0.826, 0.4929, 0.6055], ["Al", 0.8625, 0.3714, 0.7083], ["Al", 0.676, 0.1648, 0.9253], ["Al", 0.2496, 0.6875, 0.6978], ["Al", 0.0396, 0.7778, 0.4979], ["O", 0.9832, 0.5835, 0.7823], ["O", 0.968, 0.0229, 0.1779], ["O", 0.7129, 0.3049, 0.2656], ["O", 0.8965, 0.715, 0.5277], ["Al", 0.0767, 0.1558, 0.7238], ["Al", 0.1049, 0.2669, 0.2494], ["O", 0.6181, 0.5971, 0.4182], ["O", 0.2693, 0.2807, 0.2761], ["O", 0.3739, 0.2137, 0.4539], ["O", 0.1592, 0.2416, 0.0941], ["O", 0.2143, 0.2289, 0.668], ["Al", 0.4208, 0.4943, 0.7197], ["O", 0.1144, 0.6823, 0.3853], ["Ge", 0.473, 0.5823, 0.3328], ["Ge", 0.5824, 0.7092, 0.7545], ["O", 0.4661, 0.6043, 0.1742], ["Al", 0.9145, 0.5275, 0.9116], ["Al", 0.2425, 0.7958, 0.99], ["O", 0.076, 0.4208, 0.3019], ["O", 0.8561, 0.5379, 0.2171], ["O", 0.0154, 0.3333, 0.7007], ["O", 0.604, 0.2862, 0.8498], ["O", 0.6607, 0.6865, 0.6156], ["O", 0.6871, 0.8731, 0.3793], ["O", 0.3387, 0.9337, 0.0168], ["Al", 0.8128, 0.1767, 0.2037], ["Ge", 0.4191, 0.0456, 0.9341], ["O", 0.1184, 0.1341, 0.3471], ["O", 0.861, 0.6524, 0.9874], ["O", 0.9053, 0.8601, 0.7709], ["O", 0.509, 0.2429, 0.1544], ["O", 0.7038, 0.0419, 0.2003], ["Ge", 0.3777, 0.8827, 0.4863], ["Al", 0.9694, 0.4373, 0.1805], ["Ge", 0.8344, 0.6719, 0.1399], ["O", 0.2593, 0.5268, 0.6993], ["Ge", 0.9921, 0.0326, 0.3376], ["O", 0.8003, 0.4348, 0.8479], ["O", 0.7134, 0.0202, 0.5825], ["O", 0.6147, 0.4637, 0.0367], ["O", 0.6315, 0.3591, 0.5227], ["Al", 0.5714, 0.9924, 0.6717], ["Al", 0.6717, 0.5167, 0.5609], ["O", 0.3541, 0.0917, 0.2003], ["Al", 0.5904, 0.294, 0.6762], ["O", 0.3356, 0.6564, 0.0077], ["O", 0.1352, 0.5891, 0.1442], ["O", 0.0636, 0.5203, 0.5563], ["O", 0.3277, 0.0243, 0.5789], ["O", 0.421, 0.9788, 0.788], ["O", 0.4454, 0.4712, 0.8806], ["O", 0.5672, 0.0593, 0.9853], ["O", 0.9906, 0.4214, 0.0136], ["O", 0.5846, 0.1294, 0.3739], ["Al", 0.6618, 0.8834, 0.2168], ["Al", 0.2866, 0.1194, 0.3548], ["Al", 0.5408, 0.0907, 0.2099], ["Al", 0.34, 0.3636, 0.3924], ["O", 0.5077, 0.9248, 0.2028], ["O", 0.0892, 0.7491, 0.6553], ["Al", 0.4917, 0.5828, 0.0089], ["Al", 0.2927, 0.5543, 0.1414], ["O", 0.4245, 0.3404, 0.6693], ["Al", 0.3405, 0.3587, 0.9236], ["O", 0.1411, 0.9963, 0.7549], ["Al", 0.0659, 0.8548, 0.7965], ["O", 0.4333, 0.6646, 0.7142], ["O", 0.3054, 0.5371, 0.3201], ["O", 0.6975, 0.7412, 0.166], ["Al", 0.1089, 0.7206, 0.2281], ["Ge", 0.7856, 0.908, 0.8559], ["O", 0.7465, 0.2297, 0.0527], ["Al", 0.817, 0.1084, 0.6668], ["O", 0.2325, 0.4084, 0.4958], ["O", 0.0392, 0.9101, 0.4165], ["Ge", 0.0845, 0.2936, 0.96], ["O", 0.5967, 0.481, 0.708], ["O", 0.9465, 0.272, 0.2016], ["O", 0.2237, 0.8176, 0.1662], ["O", 0.8498, 0.1026, 0.3699], ["Al", 0.1589, 0.3965, 0.6467], ["O", 0.964, 0.0981, 0.629], ["O", 0.0218, 0.1746, 0.8814], ["O", 0.3583, 0.1959, 0.9591], ["Al", 0.337, 0.2459, 0.1292], ["O", 0.3369, 0.4071, 0.0796], ["Al", 0.2806, 0.9364, 0.7092], ["Al", 0.602, 0.2949, 0.3821], ["O", 0.7552, 0.0655, 0.8194], ["O", 0.9598, 0.7756, 0.1823], ["O", 0.7598, 0.2555, 0.6783], ["Ge", 0.948, 0.6045, 0.629], ["O", 0.637, 0.8659, 0.7844], ["O", 0.0791, 0.8513, 0.967], ["O", 0.5239, 0.1442, 0.6583], ["O", 0.1927, 0.3718, 0.8723], ["Al", 0.6087, 0.7604, 0.4724]]}, "structure_after_r2scan": {"lattice_angstrom": [[11.003, 0.098, -0.082], [0.098, 10.817, -0.069], [-0.082, -0.069, 11.099]], "sites_fractional": [["O", 0.3145, 0.9508, 0.3585], ["O", 0.2359, 0.7942, 0.8215], ["O", 0.4886, 0.4074, 0.3486], ["O", 0.4514, 0.74, 0.4074], ["Al", 0.3665, 0.1905, 0.612], ["O", 0.2894, 0.8068, 0.5945], ["O", 0.5252, 0.8851, 0.5587], ["Al", 0.1402, 0.5207, 0.4092], ["Al", 0.6383, 0.3292, 0.1246], ["Al", 0.6415, 0.4481, 0.873], ["O", 0.8206, 0.9164, 0.0071], ["Al", 0.9671, 0.9047, 0.0724], ["Al", 0.3458, 0.9251, 0.1902], ["O", 0.6059, 0.6356, 0.8973], ["Al", 0.7102, 0.0283, 0.4249], ["O", 0.8261, 0.4945, 0.6068], ["Al", 0.8643, 0.3716, 0.7075], ["Al", 0.6756, 0.1611, 0.924], ["Al", 0.2475, 0.6875, 0.6969], ["Al", 0.0372, 0.7788, 0.4975], ["O", 0.9835, 0.5854, 0.7803], ["O", 0.9588, 0.027, 0.182], ["O", 0.7127, 0.3027, 0.2648], ["O", 0.8942, 0.719, 0.5269], ["Al", 0.0781, 0.1606, 0.7217], ["Al", 0.1045, 0.2684, 0.2469], ["O", 0.6194, 0.5945, 0.42], ["O", 0.2678, 0.283, 0.2755], ["O", 0.3721, 0.2123, 0.4535], ["O", 0.158, 0.239, 0.0945], ["O", 0.2168, 0.2321, 0.6677], ["Al", 0.4195, 0.4926, 0.7224], ["O", 0.1112, 0.6835, 0.3829], ["Ge", 0.4735, 0.581, 0.3347], ["Ge", 0.5815, 0.7046, 0.7563], ["O", 0.468, 0.6019, 0.1776], ["Al", 0.9182, 0.5299, 0.9088], ["Al", 0.2422, 0.7972, 0.9907], ["O", 0.0711, 0.4252, 0.2957], ["O", 0.8492, 0.5413, 0.2112], ["O", 0.0174, 0.3342, 0.696], ["O", 0.6077, 0.2854, 0.8474], ["O", 0.658, 0.6844, 0.6177], ["O", 0.6865, 0.8694, 0.3805], ["O", 0.341, 0.9328, 0.0182], ["Al", 0.8137, 0.1678, 0.2012], ["Ge", 0.4199, 0.0422, 0.9335], ["O", 0.1178, 0.1362, 0.3455], ["O", 0.8631, 0.6579, 0.9822], ["O", 0.908, 0.8593, 0.7715], ["O", 0.5083, 0.2394, 0.1549], ["O", 0.7009, 0.0391, 0.2027], ["Ge", 0.3763, 0.8833, 0.489], ["Al", 0.9567, 0.4313, 0.1803], ["Ge", 0.8356, 0.6763, 0.1328], ["O", 0.2573, 0.525, 0.6988], ["Ge", 0.9909, 0.0363, 0.3408], ["O", 0.8036, 0.4363, 0.8467], ["O", 0.7175, 0.0154, 0.5839], ["O", 0.6146, 0.4594, 0.0362], ["O", 0.635, 0.3579, 0.5243], ["Al", 0.5775, 0.9897, 0.6729], ["Al", 0.6711, 0.5161, 0.5636], ["O", 0.3524, 0.0921, 0.2026], ["Al", 0.593, 0.293, 0.6757], ["O", 0.3399, 0.659, 0.011], ["O", 0.1425, 0.5959, 0.1415], ["O", 0.0604, 0.5212, 0.5518], ["O", 0.3248, 0.025, 0.5792], ["O", 0.4191, 0.9765, 0.7878], ["O", 0.4415, 0.4688, 0.8811], ["O", 0.5698, 0.054, 0.9773], ["O", 0.9868, 0.4222, 0.0167], ["O", 0.5866, 0.1302, 0.3778], ["Al", 0.6598, 0.8813, 0.2203], ["Al", 0.2852, 0.1199, 0.354], ["Al", 0.5396, 0.0904, 0.2185], ["Al", 0.3408, 0.3648, 0.392], ["O", 0.5066, 0.9239, 0.2062], ["O", 0.0891, 0.7508, 0.6526], ["Al", 0.4925, 0.5816, 0.011], ["Al", 0.2969, 0.5575, 0.1438], ["O", 0.4278, 0.3421, 0.661], ["Al", 0.3372, 0.3604, 0.9279], ["O", 0.1426, 0.9994, 0.7558], ["Al", 0.0684, 0.8582, 0.7977], ["O", 0.432, 0.6631, 0.7165], ["O", 0.3072, 0.5372, 0.3212], ["O", 0.6966, 0.7438, 0.1558], ["Al", 0.1103, 0.7247, 0.2278], ["Ge", 0.7878, 0.905, 0.8562], ["O", 0.7453, 0.2238, 0.0532], ["Al", 0.8209, 0.1045, 0.6685], ["O", 0.2299, 0.4087, 0.4914], ["O", 0.041, 0.9107, 0.4149], ["Ge", 0.0838, 0.2941, 0.9622], ["O", 0.598, 0.4803, 0.7109], ["O", 0.9438, 0.2683, 0.2024], ["O", 0.2212, 0.8246, 0.1668], ["O", 0.8473, 0.1025, 0.3736], ["Al", 0.1574, 0.3978, 0.6391], ["O", 0.9664, 0.0972, 0.6281], ["O", 0.0212, 0.1779, 0.8775], ["O", 0.3577, 0.1952, 0.9613], ["Al", 0.3362, 0.2455, 0.1303], ["O", 0.3379, 0.4071, 0.0821], ["Al", 0.2806, 0.9381, 0.7083], ["Al", 0.6082, 0.2962, 0.3833], ["O", 0.7555, 0.0635, 0.8163], ["O", 0.9603, 0.7787, 0.1791], ["O", 0.7626, 0.2544, 0.678], ["Ge", 0.9467, 0.6073, 0.6281], ["O", 0.6396, 0.8622, 0.7847], ["O", 0.08, 0.8575, 0.9675], ["O", 0.5252, 0.1416, 0.6584], ["O", 0.1891, 0.3753, 0.8798], ["Al", 0.6089, 0.7596, 0.4747]]}, "run_times": ["r²SCAN and HSE06 on the channel's crystal in our DFT code (4 atoms): 11 s on 16 vCPUs (Intel Xeon).", "melt and quench of the insulator on the channel with PET-MAD, 10 runs (307 atoms): 769 to 2,313 s each on 16 vCPUs (AMD EPYC, Intel Xeon).", "r²SCAN relaxation of the stack in our DFT code, 10 runs (397 atoms): 311 to 1,126 s each on 16 vCPUs (AMD EPYC, Intel Xeon).", "melt, quench and vibrations of the glass with PET-MAD, on its energy's gradient, 6 runs (117 atoms): 3,536 to 3,741 s each on 4 vCPUs (AMD EPYC).", "r²SCAN relaxation of the glass in our DFT code, 6 runs (117 atoms): 115 to 601 s each on 16 vCPUs (AMD EPYC, Intel Xeon).", "levels of the glass in our DFT code, once with HSE06 and twice with dielectric-dependent PBE0, 6 runs (117 atoms): 158 to 299 s each on 16 vCPUs (AMD EPYC, Intel Xeon)."]}